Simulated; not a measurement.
{"formula": "K2SiO2(NH2)2", "space_group": "P2_1/c", "property": "Seebeck coefficient against doping and temperature", "of": {"carriers": "electrons"}, "method": {"name": "Boltzmann equation at a constant relaxation time, on HSE06's bands with spin–orbit coupling, as our own script fitted them to its levels and r²SCAN's", "program": "The DFT code and BoltzTraP2 26.3.1", "known_error": "In our only tests with gaps over 1 eV in r²SCAN, on three oxides and TiCoSb, whose gaps reach 2.2 eV, it fell short of all 14 measured coefficients, typically by a third. Our checks add no k-points between the lines that a note describes, so a value can occasionally be off by several times what they show, above all where many bands cross near an edge, as in a supercell."}, "notes": ["Each mass is that of one parabolic band with as many electrons and the same conductivity or Seebeck coefficient.", "The values without an axis are for grains of all orientations side by side. In so low a symmetry the axes are the conductivity's principal ones, which are found anew at each doping and temperature.", "While one sign of carrier conducts, the coefficient depends on how the relaxation time changes with energy, and not on its length. The second set of values has scattering in proportion to the density of states, which in doped crystals missed measurements by more, nearly always falling short, and sometimes had the wrong sign.", "The highest power factor is sought among the dopings of 10¹⁷ to 10²¹ per cm³ that give the coefficient the carriers' own sign, and leave the Fermi level within 0.5 eV of the gap.", "Doping only moves the Fermi level in the static crystal's bands, which is crude at 10²¹ per cm³. Phonon drag and polarons are left out, and whether the crystal can be so doped or so heated isn't calculated.", "The remaining notes are on the crystal's structure and ground state.", "The gap in r²SCAN is typically 20 to 30% too narrow, by our tests."], "caution": "Some of these results are doubtful; see the notes after them.", "structure": {"cell": {"a": 6.621, "b": 9.942, "c": 7.582, "beta": 90.99}, "sites": [["K", "4e", 0.1523, 0.0647, 0.3403], ["K", "4e", 0.163, 0.6941, 0.5241], ["Si", "4e", 0.2885, 0.0768, 0.7543], ["O", "4e", 0.1016, 0.1661, 0.6816], ["O", "4e", 0.2803, 0.5792, 0.2001], ["N", "4e", 0.2857, 0.0951, 0.9863], ["N", "4e", 0.4734, 0.6384, 0.813], ["H", "4e", 0.246, 0.1878, 0.0327], ["H", "4e", 0.4124, 0.0687, 0.0552], ["H", "4e", 0.4449, 0.6219, 0.9432], ["H", "4e", 0.4483, 0.7378, 0.7872]], "relaxed_in": "r²SCAN", "starting_structure": "a calculated one from the Materials Project"}, "values": {"net_doping_per_cm3": [1e+18, 1e+19, 1e+20, 1e+21], "seebeck_coefficient_microvolt_per_K": {"300 K": [-397, -207, -65, null], "600 K": [-488, -292, -120, null], "900 K": [-541, -344, -161, null]}, "seebeck_coefficient_with_scattering_by_density_of_states_microvolt_per_K": {"300 K": [-353, -167, -42, null], "600 K": [-441, -247, -84, null], "900 K": [-492, -296, -119, null]}, "seebeck_coefficient_by_axis_microvolt_per_K": {"best conducting": {"300 K": [-397, -207, -65, null], "600 K": [-487, -292, -119, null], "900 K": [-541, -344, -161, null]}, "second": {"300 K": [-397, -207, -65, null], "600 K": [-488, -292, -120, null], "900 K": [-542, -345, -162, null]}, "third": {"300 K": [-397, -207, -65, null], "600 K": [-487, -292, -119, null], "900 K": [-540, -344, -161, null]}}, "conductivity_over_relaxation_time_1e18_per_ohm_m_s": {"300 K": [0.059, 0.58, 5.6, null], "600 K": [0.057, 0.57, 5.5, null], "900 K": [0.056, 0.56, 5.4, null]}, "conductivity_over_relaxation_time_by_axis_1e18_per_ohm_m_s": {"best conducting": {"300 K": [0.06, 0.6, 5.7, null], "600 K": [0.058, 0.58, 5.6, null], "900 K": [0.057, 0.57, 5.5, null]}, "second": {"300 K": [0.059, 0.59, 5.7, null], "600 K": [0.058, 0.57, 5.6, null], "900 K": [0.056, 0.56, 5.5, null]}, "third": {"300 K": [0.057, 0.57, 5.4, null], "600 K": [0.056, 0.55, 5.4, null], "900 K": [0.054, 0.54, 5.2, null]}}, "fermi_level_above_the_conduction_band_bottom_eV": {"300 K": [-0.05, 0.02, 0.16, null], "600 K": [-0.16, -0.04, 0.14, null], "900 K": [-0.29, -0.11, 0.12, null]}, "conductivity_mass_in_electron_masses": {"300 K": [0.48, 0.48, 0.5, null], "600 K": [0.49, 0.49, 0.51, null], "900 K": [0.51, 0.51, 0.52, null]}, "seebeck_mass_in_electron_masses": {"300 K": [0.47, 0.47, 0.48, null], "600 K": [0.48, 0.48, 0.48, null], "900 K": [0.48, 0.48, 0.49, null]}, "highest_power_factor_over_relaxation_time_1e10_W_per_m_K2_s": {"300 K": 2.9, "600 K": 7.9, "900 K": 14}, "doping_at_that_power_factor_per_cm3": {"300 K": 3e+19, "600 K": 8e+19, "900 K": 2e+20}, "seebeck_coefficient_at_that_power_factor_microvolt_per_K": {"300 K": -128, "600 K": -134, "900 K": -133}, "gap_of_these_bands_eV": 5.67}, "ground_state": {"method": "r²SCAN", "program": "dft", "energy_above_hull_meV_per_atom": 0, "magnetic_order": "none"}, "notes_on_the_results": {"notes": ["The bands are r²SCAN's, corrected by a fit to HSE06's own levels at 36 k-points. Near the edges the fit misses a point that is left out of it by about 2 meV, on average.", "The bands have a gap of 5.67 eV, against a gap of 4.67 eV in r²SCAN with spin–orbit coupling.", "Within 0.3 eV of their bottom, the conduction bands have minima at Γ (one valley).", "The sums count the calculated bands' states within 1.2 eV of the band edges, with BoltzTraP2's limit on the Fermi function's argument (fd._FD_XMAX) set to 60. For the second set, our script finds the mean squared velocity at each energy in bins of 0.005 meV, on up to eight randomly shifted k-meshes.", "BoltzTraP2 interpolated the bands from 576 k-points that symmetry leaves distinct, and misses further points near the edges by about 1 meV. The crystal's lattice planes lie up to 9.9 Å apart, so each k-point near a band edge was put on a line of 16 across the zone, at right angles to those planes. As a check, the sums were repeated with lines of half as many, and with a Fourier series that is smoother from one line to the next, each time with other random shifts. That changes the given tables of Seebeck coefficients and conductivities by 3% or less, with a coefficient's size taken as at least 86 μV/K and at most 500.", "A null Seebeck coefficient at one doping is where the Fermi level would lie over 0.5 eV beyond the gap, which wasn't calculated."]}, "run_times": {"this_property": ["r²SCAN+SOC single point with band energies, 5 runs (44 atoms, 24 k-points): from 30 s (bands at 6 k-points) to 2.0 min (bands at 42 k-points) on 16 vCPUs (Intel Xeon), summing to 6.1 min.", "Gaussian-process model of a hybrid's correction to the bands, 3 runs: 2 s each on 4 vCPUs (AMD EPYC), summing to 6 s.", "HSE06+SOC single point with band energies, 3 runs (44 atoms, 8 k-points, light settings): from 3.1 min (bands at 9 k-points) to 5.0 min (bands at 12 k-points) on 32 vCPUs (Intel Xeon), summing to 12 min.", "r²SCAN+SOC single point with band energies, 6 runs (44 atoms, 24 k-points): from 3.2 min to 5.5 min (both of those: bands at 76 k-points) on 16 vCPUs (Intel Xeon), summing to 26 min.", "BoltzTraP2, band interpolation and Boltzmann transport, 3 runs (44 atoms, 21 bands): from 29 s (308 irreducible k-points) to 32 s (576 irreducible k-points) on 4 vCPUs (AMD EPYC), summing to 91 s.", "BoltzTraP2, band interpolation and search for valleys (44 atoms, 21 bands, 123 irreducible k-points): 2 s on 4 vCPUs (AMD EPYC).", "Together these used 15 vCPU-hours."]}}